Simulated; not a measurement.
{"formula": "CdGa2TeSe3", "space_group": "P1", "property": "refractive index and optical absorption", "method": {"name": "r²SCAN+rVV10 by independent particles, moved to HSE06's gap, without excitons, local fields, phonons or spin–orbit coupling", "program": "dft", "known_error": "In our tests on 54 crystals with direct gaps over 1.2 eV, it missed the refractive index measured below the gap by 3% on average, while Abbe numbers were about a quarter too high, and absorption near the edge was often only half the measured."}, "notes": ["If p, d or f levels of Te form a band edge, spin–orbit coupling mixes them, which can shrink the spread between polarisations.", "The onsets share the error of HSE06's gap. In our tests on 150 semiconductors to which it gave 1 to 4 eV, HSE06 missed the measured gap by 0.3 eV on average, and was up to about 1 eV too narrow in ionic ones.", "The remaining notes are on the crystal's structure and ground state.", "The gap in r²SCAN+rVV10 is typically 20 to 30% too narrow, by our tests.", "With spin–orbit coupling a gap in r²SCAN+rVV10 is usually too narrow, so it needn't be nearer the real one than the gap without."], "caution": "Some of these results are doubtful; see the notes after them.", "structure": {"cell": {"a": 5.832, "b": 5.925, "c": 6.81, "alpha": 114.19, "beta": 114.53, "gamma": 91.21}, "sites": [["Cd", "1a", 0, 0, 0], ["Ga", "1a", 0.5186, 0.4868, 1.0027], ["Ga", "1a", 0.7751, 0.2605, 0.514], ["Te", "1a", 0.4035, 0.8564, 0.2939], ["Se", "1a", 0.1476, 0.1279, 0.7324], ["Se", "1a", 0.6076, 0.593, 0.7304], ["Se", "1a", 0.8932, 0.4056, 0.2765]], "relaxed_in": "r²SCAN+rVV10", "starting_structure": "a calculated one from the Open Quantum Materials Database"}, "values": {"refractive_index_at_long_wavelengths": 2.67, "electronic_permittivity": 7.12, "refractive_index_at_589_nm": 2.96, "refractive_index_at_589_nm_by_polarisation": {"at 55° from a": 2.92, "at 18° from b": 2.95, "at 25° from c": 3.01}, "birefringence_at_long_wavelengths": 0.035, "birefringence_at_589_nm": 0.092, "abbe_number": null, "onset_of_direct_absorption_at_1_per_μm_eV": 2.31, "onset_above_band_gap_eV": 0.13, "onset_of_direct_absorption_at_10_per_μm_eV": 3.09, "direct_absorption_at_589_nm_per_μm": 0, "efficiency_of_an_ideal_solar_cell_0.5_μm_thick_by_direct_absorption_percent": 16.0}, "ground_state": {"method": "r²SCAN+rVV10", "program": "dft", "energy_above_hull_meV_per_atom": 10, "magnetic_order": "none"}, "notes_on_the_results": {"notes": ["Every transition is moved up by 0.43 eV, which makes the least direct gap 2.18 eV, as in HSE06. That is also its band gap.", "The transition across r²SCAN+rVV10's least direct gap, at Γ, is allowed: its Kane energy 2|p|²/m is 3.64 eV, as a mean over polarisations. Another strong transition lies only 0.15 eV higher, and isn't counted.", "Some polarisation reaches 1 per μm at 2.20 eV, and at 2.46 eV all of them do, a spread of 0.26 eV. The first polarisation lies at 34° from a and the last at 63° from c, 86° apart.", "Up to 9 eV, the mean ε₂, smoothed by 0.1 eV, has a peak of 11 at 5.7 eV.", "The mean index rises by 0.2764 from 656 to 486 nm, for an Abbe number of 7.1, which doesn't count, since the crystal absorbs at or near those wavelengths.", "Sunlight (AM1.5G) offers 11.0 mA/cm² above the band gap of 2.18 eV, of which a film 500 nm thick on a mirror, with no reflection at its front, absorbs 9.2. With only the radiative loss of a perfect absorber with that gap, a film's efficiency would be 16.0%.", "Spin–orbit coupling, which is left out, narrows the least direct gap by 0.14 eV, and may move the onsets by as much. The absorption at 589 nm could then be much stronger."]}, "run_times": {"this_property": ["HSE06 single point with band energies (7 atoms, 4×4×4 k-mesh, bands at 2 k-points): 18 s on 16 vCPUs (AMD EPYC).", "r²SCAN+rVV10 single point with independent-particle optics (7 atoms, 100 k-points, 90 bands, k·p interpolation between the k-points): 51 s on 4 vCPUs (AMD EPYC).", "r²SCAN+rVV10 single point with independent-particle optics (7 atoms, 100 k-points, 1 k-point for the optics, 14 empty bands): 39 s on 4 vCPUs (AMD EPYC).", "Together these used 11 vCPU-minutes."]}}